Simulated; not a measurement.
{"formula": "NiPdSi2", "space_group": "P2_1/m", "property": "Raman spectrum", "method": {"name": "harmonic modes at Γ, from force constants by perturbation theory in r²SCAN", "program": "The DFT code, with our own scripts for the modes and their symmetries", "known_error": "In our tests on 8 metals, half of 23 measured Raman lines were met within 2.1%, but three were 13 to 15% off."}, "notes": ["Only a few kinds of bond are examined in naming a mode's motion, so it may also stretch others.", "The lines' areas aren't calculated.", "The k-points can move a metal's low modes far: in our tests a denser mesh raised one by half in one metal, and made a large imaginary one real in another."], "caution": "Some of these results are doubtful; see the notes after them.", "structure": {"cell": {"a": 5.359, "b": 3.41, "c": 5.86, "beta": 90.45}, "sites": [["Ni", "2e", 0.0071, 0.25, 0.3098], ["Pd", "2e", 0.5031, 0.25, 0.1958], ["Si", "2e", 0.1587, 0.25, 0.9208], ["Si", "2e", 0.704, 0.25, 0.578]], "relaxed_in": "r²SCAN", "starting_structure": "an ordered model of a disordered alloy, made by putting other elements into a structure from the Materials Project or the Crystallography Open Database and relaxing it with the learned potential PET-OMat"}, "values": {"lines_allowed_by_symmetry": 12, "strongest_line_cm-1": null, "strongest_line_percent_of_area": null, "strongest_line_efficiency_1e-9_per_cm_per_sr": null, "total_efficiency_1e-9_per_cm_per_sr": null, "lines": [{"frequency_cm-1": 127, "symmetry": "Bg", "kinetic_energy_and_motion": "Pd 78%"}, {"frequency_cm-1": 145, "symmetry": "Ag", "kinetic_energy_and_motion": "Pd 85%"}, {"frequency_cm-1": 153, "symmetry": "Bg", "kinetic_energy_and_motion": "Ni 78%"}, {"frequency_cm-1": 177, "symmetry": "Ag", "kinetic_energy_and_motion": "Pd 54%, Ni 27%, Si 19%"}, {"frequency_cm-1": 214, "symmetry": "Ag", "kinetic_energy_and_motion": "Ni 61%, Pd 37%"}, {"frequency_cm-1": 226, "symmetry": "Ag", "kinetic_energy_and_motion": "Ni 72%, Si 20%"}, {"frequency_cm-1": 280, "symmetry": "Ag", "kinetic_energy_and_motion": "Si 96%; stretches Ni–Si"}, {"frequency_cm-1": 294, "symmetry": "Bg", "kinetic_energy_and_motion": "Si 88%; stretches Ni–Si"}, {"frequency_cm-1": 303, "symmetry": "Ag", "kinetic_energy_and_motion": "Si 78%; stretches Ni–Si"}, {"frequency_cm-1": 318, "symmetry": "Bg", "kinetic_energy_and_motion": "Si 88%; stretches Ni–Si"}, {"frequency_cm-1": 347, "symmetry": "Ag", "kinetic_energy_and_motion": "Si 91%"}, {"frequency_cm-1": 396, "symmetry": "Ag", "kinetic_energy_and_motion": "Si 93%; stretches Ni–Si"}], "optical_modes_by_where_symmetry_allows_them": {"Raman": "8Ag + 4Bg", "infrared": "3Au + 6Bu"}}, "ground_state": {"method": "r²SCAN", "program": "dft", "energy_above_hull_meV_per_atom": 38, "magnetic_order": "none"}, "notes_on_the_results": {"notes": ["In r²SCAN the crystal has no gap, so any laser would be in resonance.", "A separate calculation of its harmonic spectrum, by frozen waves, found no imaginary mode at its own wavevectors.", "The remaining notes are on the crystal's structure and ground state.", "Another structure of this formula, one from the Materials Project in space group Pmc2_1, lies 9 meV per atom below the crystal."]}, "run_times": {"this_property": ["r²SCAN DFPT Γ-point phonons with their ground state (8 atoms, 800 k-points): 15 min on 16 vCPUs (AMD EPYC)."]}}